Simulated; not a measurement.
{"formula": "Li2CuCl4", "space_group": "C2/m", "property": "relaxed structure and formation energy", "method": {"name": "r²SCAN", "program": "dft", "known_error": "On oxides and halides in our tests, it missed measured formation enthalpies by 0.07 eV per atom and volumes by 1% on average. Its competing phases and elements may have used any of our builds. Put on one zero, their energies agreed within 0.13 meV per atom in nine of ten, but about one magnetic run in fifty ended in another state."}, "notes": ["A learned potential took the relaxation's first steps, and DFT finished it. No distortion of lower symmetry was looked for, except any that an order of spins or orbitals brings, so the crystal may be unstable against one.", "The hull is built from a list of measured and predicted phases of these elements, in the same method. Most of those were relaxed by a learned potential and then loosely by DFT, which in a few left the potential's cell as it was.", "In our tests the cohesive energies of 22 transition metals missed by 0.4 eV per atom on average, and a compound carries its elements' errors in proportion.", "A label such as Cl1 counts that element's sites, in the structure's order.", "The formation energy is relative to bcc Li, fcc Cu and Cl₂ molecules.", "Its gap is called direct or indirect in the zone of the magnetic cell, which is twice as large as the crystal's primitive cell and folds its bands.", "r²SCAN can choose the wrong magnetic order, or give one to a crystal that really has none."], "caution": "Some of these results are doubtful; see the notes after them.", "structure": {"cell": {"a": 7.344, "b": 9.912, "c": 3.689, "beta": 93.83}, "sites": [["Li", "4e", 0.25, 0.25, 0], ["Cu", "2c", 0, 0, 0.5], ["Cl", "4h", 0, 0.2345, 0.5], ["Cl", "4i", 0.2387, 0, 0.9345]], "relaxed_in": "r²SCAN", "before_relaxation": {"source": "a calculated one, made by putting other elements into a structure from the Materials Project or the Crystallography Open Database and relaxing it with the learned potential PET-OMat", "space_group": "C2/m", "cell": {"a": 7.444, "b": 9.938, "c": 3.758, "beta": 95.78}, "sites": [["Li", "4e", 0.25, 0.25, 0], ["Cu", "2c", 0, 0, 0.5], ["Cl", "4h", 0, 0.2348, 0.5], ["Cl", "4i", 0.2405, 0, 0.9342]]}}, "values": {"formation_energy_eV_per_atom": -1.495, "energy_above_hull_meV_per_atom": 12, "cohesive_energy_eV_per_atom": 3.24, "band_gap_eV": 1.14, "gap_is_direct": false, "least_direct_gap_eV": 1.2, "density_g_per_cm3": 2.72, "volume_Å3_per_atom": 19.14, "magnetic_order": "antiferromagnetic", "kind_of_order_is_decided_in_this_method": true, "net_moment_μB_per_formula_unit": 0.0, "dimensions_of_bonding": 3, "is_polar": false, "nearest_neighbours_Å": {"Cu–Cl": 2.29, "Li–Cl": 2.49}, "neighbours": {"Li": "6 Cl (2 at 2.49, 2 at 2.52 and 2 at 2.69 Å) [LiCl₆ octahedron, angles 81 to 99°]", "Cu": "6 Cl (2 at 2.29, 2 at 2.32 and 2 at 2.81 Å) [CuCl₆ octahedron, uneven bonds]", "Cl1": "1 Cu at 2.32 Å and 4 Li (2 at 2.52 and 2 at 2.69 Å)", "Cl2": "2 Cu at 2.29 and 2.81 Å and 2 Li at 2.49 Å"}, "shortest_distances_of_other_pairs_Å": {"Li–Cu": 3.53, "Li–Li": 3.67, "Cu–Cu": 3.69}, "lowest_mixture_of_other_formulas": [{"formula": "LiCl", "space_group": "Fm-3m", "share_of_atoms": 0.571, "formation_energy_eV_per_atom": -2.071, "structure_is_from": "the Materials Project"}, {"formula": "CuCl2", "space_group": "C2/m", "share_of_atoms": 0.429, "formation_energy_eV_per_atom": -0.755, "structure_is_from": "the Materials Project"}], "energy_above_that_mixture_meV_per_atom": 12}, "notes_on_the_results": {"notes": ["Through its 6 Cl, Li shares edges with 4 Li and 4 Cu, and corners with 6 Li (Li–Cl–Li 168 to 173°). Through its 6 Cl, Cu shares edges with 8 Li and 2 Cu.", "Another structure of this formula, one built by analogy in space group Cmce, lies 12 meV per atom above the crystal.", "Without a U, the gap in r²SCAN of a compound with moments on an open d shell can be several times too narrow."]}, "run_times": {"relaxation_and_ground_state": ["r²SCAN single point, 7 runs: from 4 s (7 atoms, 128 k-points, light settings) to 21 s (7 atoms, 300 k-points, spin-polarised) on 4 vCPUs (AMD EPYC), summing to 68 s.", "r²SCAN single point, 6 runs (spin-polarised): from 10 s to 18 s (both of those: 28 atoms, 32 k-points, light settings) on 16 vCPUs (Intel Xeon), summing to 75 s.", "r²SCAN relaxation (7 atoms, 128 k-points, spin-polarised, 4 steps): 8 s on 16 vCPUs (Intel Xeon).", "r²SCAN single point with band energies, 2 runs (14 atoms, 150 k-points, spin-polarised): 12 s (bands at 15 k-points) and 17 s (bands at 75 k-points) on 16 vCPUs (Intel Xeon).", "Together these used 34 vCPU-minutes."]}}